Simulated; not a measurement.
{"formula": "In2SbAs", "space_group": "I-42d", "property": "effective masses", "method": {"name": "r²SCAN+rVV10 without spin–orbit coupling or phonons, as the bare bands' conductivity masses, averaged over each edge's carriers at 300 K", "program": "The DFT code and BoltzTraP2 26.3.1", "known_error": "Our tests don't cover masses that fail their checks, or that are from a gap under 0.1 eV."}, "notes": ["Carrier masses, by BoltzTraP2 on the DFT code's bands in r²SCAN+rVV10 without spin–orbit coupling, whose gap is 0.06 eV. They are averaged over the carriers in all of a band edge's valleys at 300 K, with one relaxation time. The figures in these notes are only a guide, and aren't given as values."], "caution": "Some of these results are doubtful; see the notes after them.", "structure": {"cell": {"a": 6.307, "c": 12.569}, "sites": [["In", "8d", 0.2728, 0.25, 0.125], ["Sb", "4a", 0, 0, 0], ["As", "4b", 0, 0, 0.5]], "relaxed_in": "r²SCAN+rVV10", "starting_structure": "a calculated one from the Alexandria database"}, "values": {"electron_mass_mₑ": null, "hole_mass_mₑ": null}, "ground_state": {"method": "r²SCAN+rVV10", "program": "dft", "energy_above_hull_meV_per_atom": 9, "magnetic_order": "none"}, "notes_on_the_results": {"notes": ["Electrons, whose edge lies at Γ: 0.016 mₑ in the ab plane and 0.014 along c, with a harmonic mean of 0.015. Their density-of-states mass, with all bands and valleys, is 0.012 mₑ. At the edge's own wavevector, the next band lies 1.55 eV higher. Among the states within 0.1 eV of the edge, that vertical distance falls to about 1.45 eV.", "Holes, whose edge lies at Γ: 0.39 mₑ in the ab plane and 0.37 along c, with a harmonic mean of 0.38. Their density-of-states mass, with all bands and valleys, is 0.68 mₑ. At the edge's own wavevector, the next band lies 0.04 eV lower. Among the states within 0.1 eV of the edge, that vertical distance falls to zero.", "With a gap under 0.1 eV the masses are unsure, since a slight error in the levels could close it, or change a light mass greatly.", "The remaining notes are on the crystal's structure and ground state.", "In r²SCAN+rVV10, a gap as narrow as this crystal's is often half the real one, or less."]}, "run_times": {"this_property": ["r²SCAN+rVV10 single point with band energies (8 atoms, 200 k-points, bands at 27 k-points): 17 s on 4 vCPUs (AMD EPYC).", "r²SCAN+rVV10 single point with band energies, 5 runs (8 atoms, 200 k-points): from 13 s (bands at 100 k-points) to 20 s (bands at 320 k-points) on 16 vCPUs (AMD EPYC), summing to 84 s.", "BoltzTraP2, band interpolation and Boltzmann transport (8 atoms, 4 bands, 579 irreducible k-points): 9 s on 4 vCPUs (Intel Xeon).", "Together these used 24 vCPU-minutes."]}}